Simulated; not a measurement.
{"formula": "CrAsS", "space_group": "Pca2_1", "property": "band gap", "method": {"name": "HSE06, without phonons or spin–orbit coupling", "program": "dft", "known_error": "In our tests on 44 magnetic insulators of 3d metals, HSE06 missed the measured gap, mostly an edge of absorption, by 0.7 eV on average, and was usually too wide."}, "notes": ["The least direct gap is taken within one spin.", "HSE06's band edges were sought on its k-mesh, at points where the ground state's bands lie at or near their edges, and where its own levels pointed to a narrower gap. So a place that symmetry doesn't fix is usually taken from those bands, and is only rough.", "HSE06 can open a false gap in a magnetic chalcogenide, pnictide or intermetallic compound of V, Cr, Fe, Co or Ni that is really a metal, or make a real gap far too wide: in one of our tests three times the measured one.", "Coordinates of k are in the reciprocal axes of the conventional cell.", "The remaining notes are on the crystal's structure and ground state.", "r²SCAN can choose the wrong magnetic order, or give one to a crystal that really has none."], "structure": {"cell": {"a": 5.943, "b": 5.96, "c": 5.939}, "sites": [["Cr", "4a", 0.0067, 0.2388, 0], ["As", "4a", 0.1146, 0.6366, 0.111], ["S", "4a", 0.1088, 0.1387, 0.3884]], "relaxed_in": "r²SCAN", "starting_structure": "a guess, made by putting other elements into a known structure and scaling its cell"}, "values": {"band_gap_eV": 1.67, "gap_type": "between opposite spins", "valence_top_at": "near k = (0.36, 0.34, 0)", "conduction_bottom_at": "near k = (0.43, 0.47, 0.43)", "least_direct_gap_eV": 2.19, "least_direct_gap_at": "near k = (0.36, 0.34, 0)"}, "ground_state": {"method": "r²SCAN", "program": "dft", "energy_above_hull_meV_per_atom": 55, "band_gap_eV": 1.26, "magnetic_order": "ferromagnetic"}, "notes_on_the_results": {"notes": ["The valence top is in the minority spin, and the conduction bottom in the other."]}, "run_times": {"this_property": ["HSE06 single point with band energies, 2 runs (12 atoms, 36 k-points, bands at 12 k-points, spin-polarised): 61 to 67 s each on 16 vCPUs (AMD EPYC).", "PBEsol+U single point, 6 runs (12 atoms, 3×3×3 k-mesh, spin-polarised): 8 to 13 s each on 4 vCPUs (AMD EPYC), summing to 59 s.", "PBEsol+U search for the lowest filling of the orbitals (12 atoms, 3×3×3 k-mesh, spin-polarised, light settings): 12 s on 4 vCPUs (AMD EPYC).", "Together these used 39 vCPU-minutes."]}}